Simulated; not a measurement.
{"formula": "CaV2(PO4)3", "space_group": "C2", "property": "effective masses", "method": {"name": "r²SCAN+U without spin–orbit coupling or phonons, as the bare bands' conductivity masses, averaged over each edge's carriers at 300 K", "program": "The DFT code and BoltzTraP2 26.3.1"}, "notes": ["A carrier's mass is the harmonic mean over directions.", "The distance to the next band is the least at one k-point, among the states within 0.1 eV of the edge.", "The moments are held in their order, which a real crystal may have lost at 300 K. Another order, even of nearly the same energy, can halve or double a heavy mass.", "Values are capped at 50 mₑ. A heavier mass is only rough, and the interpolation's noise can make it far too light.", "These masses can depend strongly on the U, and with the same U two codes differed by a quarter in one of our tests. Real carriers in such a crystal may hop as small polarons, which are left out.", "The remaining notes are on the crystal's structure and ground state.", "In our tests on oxides, the gap in r²SCAN with a U missed measured ones by 0.5 eV on average, and was about as often too wide as too narrow.", "r²SCAN+U can choose the wrong magnetic order, or give one to a crystal that really has none.", "With a U, an order of the d orbitals can distort a crystal far more than it really does."], "caution": "Some of these results are doubtful; see the notes after them.", "structure": {"cell": {"a": 14.792, "b": 8.54, "c": 8.753, "beta": 124.6}, "sites": [["Ca", "4c", 0.249, 0, 0.2469], ["V", "4c", 0.1037, 0.0015, 0.8116], ["V", "4c", 0.1049, 0.5007, 0.3164], ["P", "2a", 0, 0.2118, 0], ["P", "2b", 0, 0.2881, 0.5], ["P", "4c", 0.1443, 0.6463, 0.9991], ["P", "4c", 0.1436, 0.8577, 0.5003], ["O", "4c", 0.0363, 0.9115, 0.3215], ["O", "4c", 0.0445, 0.5808, 0.8207], ["O", "4c", 0.0605, 0.1876, 0.6772], ["O", "4c", 0.0698, 0.3068, 0.1765], ["O", "4c", 0.0808, 0.1029, 0.9908], ["O", "4c", 0.0879, 0.3878, 0.5076], ["O", "4c", 0.1479, 0.619, 0.1728], ["O", "4c", 0.1502, 0.9043, 0.6757], ["O", "4c", 0.1531, 0.6793, 0.505], ["O", "4c", 0.1542, 0.8264, 0.9872], ["O", "4c", 0.2361, 0.9351, 0.4978], ["O", "4c", 0.2448, 0.5751, 0.011]], "relaxed_in": "r²SCAN+U (U = 1 eV on V)", "starting_structure": "a guess, made by putting other elements into another crystal's structure, and relaxing or resizing it with learned potentials"}, "values": {"electron_mass_mₑ": 26, "electron_masses_by_direction_mₑ": {"along a": 12, "along b": 31, "normal to the ab plane": "over 50"}, "electron_density_of_states_mass_mₑ": 10, "effective_density_of_conduction_states_at_300_K_per_cm3": 8e+20, "distance_to_the_next_conduction_band_of_its_spin_eV": 0.0, "hole_mass_mₑ": "over 50", "hole_masses_by_direction_mₑ": {"along a": 27, "along b": "over 50", "normal to the ab plane": "over 50"}, "hole_density_of_states_mass_mₑ": 15, "effective_density_of_valence_states_at_300_K_per_cm3": 1.5e+21, "distance_to_the_next_valence_band_of_its_spin_eV": 0.0}, "ground_state": {"method": "r²SCAN+U", "program": "dft", "energy_above_hull_meV_per_atom": 1, "magnetic_order": "antiferromagnetic"}, "notes_on_the_results": {"notes": ["Electrons: 11.9 mₑ along a, 31.2 along b and over 4800 normal to the ab plane, with a harmonic mean of 25.8. Their density-of-states mass, with all bands and valleys, is 10.1 mₑ. At the edge's own wavevector, the next band of its spin lies 0.04 eV higher. Among the states within 0.1 eV of the edge, that vertical distance falls to zero.", "Holes: 27.4 mₑ along a, 60 along b and 5000 normal to the ab plane, with a harmonic mean of 56. Their density-of-states mass, with all bands and valleys, is 15.1 mₑ. At the edge's own wavevector, the next band of its spin lies 0.07 eV lower. Among the states within 0.1 eV of the edge, that vertical distance falls to zero.", "The gap of these bands, 0.45 eV, is well under HSE06's, 1.74, but HSE06 can overstate the gaps of such compounds, so either may be the nearer.", "The real crystal may be a metal, without these band edges.", "The magnetic cell is twice as large as the crystal's primitive cell. That folds the bands, so the next band can be the same one, brought from another wavevector.", "The remaining notes are on the crystal's structure and ground state.", "The crystal's structure is within 0.1 Å of space group R32.", "The crystal's relaxation began in space group R-3c with 36 atoms in the primitive cell, and didn't keep that symmetry."], "on_the_method": {"known_error": "We have no test on magnets or on bands as narrow as its electrons' and holes', whose masses depend strongly on the functional and the U, and whose real carriers often hop as small polarons."}}, "run_times": {"this_property": ["r²SCAN+U single point with band energies, 6 runs (72 atoms, 60 k-points, spin-polarised): from 4.3 min (bands at 21 k-points) to 13 min (bands at 111 k-points) on 16 vCPUs (AMD EPYC), summing to 52 min.", "BoltzTraP2, band interpolation and Boltzmann transport (72 atoms, 16 bands, 92 irreducible k-points): 4 s on 4 vCPUs (AMD EPYC).", "Together these used 14 vCPU-hours."]}}